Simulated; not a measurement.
{"formula": "LaFeO3", "space_group": "Pnma", "property": "the band gap in LAK, TASK, mTASK or HLE17, semilocal stand-ins for a hybrid", "method": {"name": "a meta-GGA made for gaps, starting from the crystal as relaxed in r²SCAN+U (U = 2.5 eV on Fe)", "program": "VASP 6.6.1", "settings": {"functional": "TASK"}, "run_in": "TASK", "in_general": "Each meta-GGA is self-consistent on the ground state's structure and magnetic order, without spin–orbit coupling. Against measured gaps, our mean signed errors for s–p semiconductors and for insulators over 4.5 eV were: TASK +0.1 and −0.5 eV, mTASK +0.4 and +0.5, LAK −0.2 and −2.4, HLE17 −0.3 and −1.7, and r²SCAN −0.6 and −2.5. All were low for oxides with empty d shells, and TASK averaged −0.7 in oxides and fluorides. VASP gives the levels, and our own scripts find the band edges. Any check in GPAW calls Libxc through a wrapper of our own for LAK and HLE17, and makes some of its PAW files afresh."}, "structure": {"cell": {"a": 5.588, "b": 7.869, "c": 5.557}, "sites": [["La", "4c", 0.0328, 0.25, 0.4928], ["Fe", "4a", 0, 0, 0], ["O", "4c", 0.4838, 0.25, 0.5769], ["O", "8d", 0.2154, 0.541, 0.716]], "relaxed_in": "r²SCAN+U (U = 2.5 eV on Fe)", "starting_structure": "a measured one from the Crystallography Open Database"}, "values": {"band_gap_in_TASK_in_eV": 2.46, "excess_of_the_least_direct_gap_over_the_band_gap_in_TASK_in_eV": 0.03}, "notes_on_the_results": {"notes": ["Band gap in TASK, by VASP, on the structure and in the magnetic order that r²SCAN+U gave: 2.46 eV, indirect, from the zone-boundary point k = (0, 0.5, 0.5) to Γ. The least direct gap is 2.49 eV, at the zone-boundary point k = (0, 0.5, 0.5). Here k is in the reciprocal axes of the conventional cell.", "Band gap in r²SCAN+U itself, by our DFT code in the ground state: 2.69 eV, direct, at the zone-boundary point k = (0, 0.5, 0.5).", "Moments within atomic spheres in TASK: Fe 3.96 μB (r²SCAN+U has 3.93)."]}, "run_times": {"this_calculation": ["VASP, TASK ground state and band-edge search, including its r²SCAN start (20 atoms, 36 k-points, spin-polarised): 61 min on 16 vCPUs (AMD EPYC)."]}}